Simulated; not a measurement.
{"formula": "Ag3Mn3VS8", "space_group": "R-3m", "property": "magnetic ground state among collinear orders", "method": {"name": "r²SCAN", "program": "dft", "known_error": "On metals of V to Ni other than oxides and halides in our tests, it told rightly whether a magnet has a net moment or is an antiferromagnet in 82 of 96, made strong magnets' net moments 14% too large on average, and gave moments to 13 of 22 that have no magnetic order. Its competing phases and elements may have used any of our builds. Put on one zero, their energies agreed within 0.13 meV per atom in nine of ten, but about one magnetic run in fifty ended in another state."}, "notes": ["The moments are spins alone, and a site's is that within a sphere whose radius is about 0.4 of its atom's shortest bond.", "A label such as S1 counts that element's sites, in the structure's order.", "The polarisation is averaged over about 0.1 eV.", "Without a U, r²SCAN can turn an insulating sulfide or selenide with moments into a metal, as r²SCAN did GaV₄S₈ in our tests, though most such metals had no gap in HSE06 either.", "r²SCAN can give a metal moments that are too large, or that the real one lacks, and can choose the wrong order."], "caution": "Some of these results are doubtful; see the notes after them.", "structure": {"cell": {"a": 7.053, "c": 19.017}, "sites": [["Ag", "9d", 0.5, 0, 0.5], ["Mn", "9e", 0.5, 0, 0], ["V", "3a", 0, 0, 0], ["S", "6c", 0, 0, 0.2599], ["S", "18h", 0.1653, 0.8347, 0.0704]], "relaxed_in": "r²SCAN", "starting_structure": "a calculated one from the Alexandria database"}, "values": {"magnetic_order": "ferromagnetic", "kind_of_order_is_decided_in_this_method": true, "net_moment_μB_per_formula_unit": 13.0, "magnetisation_T": 0.55, "site_moments_μB": {"Ag": -0.05, "Mn": 3.76, "V": 1.6, "S1": -0.09, "S2": -0.1}, "spin_polarisation_at_fermi_level_percent": 100, "whole_band_gap_of_the_insulating_spin_eV": 1.41, "list_of_orders": [{"order": "parallel spins", "energy_meV_per_magnetic_atom": 0}, {"order": "spins opposed in none of the Mn–Mn pairs at 3.53 Å, none of the Mn–V pairs at 3.53 Å and half of the Mn–Mn pairs at 6.66 Å", "energy_meV_per_magnetic_atom": 13.1}, {"order": "spins opposed in none of the Mn–Mn pairs at 3.53 Å, none of the Mn–V pairs at 3.53 Å and all of the Mn–Mn pairs at 6.66 Å", "energy_meV_per_magnetic_atom": 23}, {"order": "Mn opposed to V (spins opposed in none of the Mn–Mn pairs at 3.53 Å, all of the Mn–V pairs at 3.53 Å and none of the Mn–Mn pairs at 6.66 Å)", "energy_meV_per_magnetic_atom": 49}]}, "ground_state": {"method": "r²SCAN", "program": "dft", "energy_above_hull_meV_per_atom": 33}, "notes_on_the_results": {"notes": ["By their coarse meshes of k-points, the list's energies can be several meV off.", "This is the lowest state found from ten collinear starts. The list's distances and energies, per Mn or V atom, are from rougher runs with fewer k-points, on the structure relaxed from parallel spins. With the two compared states relaxed and with the full k-points, the best other state of short period (spins opposed in none of the Mn–Mn pairs at 3.53 Å, none of Mn–V at 3.53 Å and all of Mn–Mn at 6.66 Å) lies 19.9 meV per Mn or V atom higher. An order that turns over less often, as with two layers up and two down, or unevenly, as with one spin in four, lies closer to parallel spins, at +10.8 meV per Mn or V atom with the full k-points, but isn't counted as the best other state. The list leaves out further states, from +31 up.", "The V ions lie on a symmetry axis and, by a rough count from the net moment, may have their d level partly filled, and no run started from a Jahn–Teller distortion that alternates from ion to ion. So r²SCAN could have missed a gap that needs such a distortion, or an order of the orbitals or charges.", "It is a half-metal, with its gap in the minority spin."]}}